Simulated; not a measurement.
{"formula": "Ba4Lu6O13", "space_group": "Iba2", "property": "electronic permittivity and Born charges", "method": {"name": "HSE06 perturbation theory, with the ions held, on the structure from r²SCAN", "program": "dft", "known_error": "In our tests of HSE06 on 19 crystals without moments, the electronic permittivity was typically 2% from the measured one, and at worst 35% too low."}, "notes": ["The indices and the reflectance, at normal incidence, hold well below the gap and above the vibrations, and the polarisability is by Clausius and Mossotti's relation. A single permittivity is a mean over directions, and the single index and the reflectance follow from the mean electronic permittivity. The principal indices are listed lowest first, and the birefringence is their spread.", "Tensors have x along a and y in the plane of a and b, and a Born tensor is that of the atom at its site's listed position, with a row for each direction of the field. An element's sites are numbered in the structure's order.", "The structure's stability wasn't tested in HSE06.", "The remaining notes are on the crystal's structure and ground state.", "The gap in r²SCAN is typically 20 to 30% too narrow, by our tests."], "structure": {"cell": {"a": 12.184, "b": 20.907, "c": 5.982}, "sites": [["Ba", "8c", 0.1202, 0.3337, 0], ["Ba", "8c", 0.1423, 0.1584, 0.0056], ["Lu", "8c", 0.1036, 0.4502, 0.5117], ["Lu", "8c", 0.1233, 0.2419, 0.5012], ["Lu", "8c", 0.129, 0.0351, 0.5758], ["O", "4a", 0, 0, 0.3146], ["O", "8c", 0.0037, 0.2351, 0.7591], ["O", "8c", 0.0671, 0.4507, 0.8644], ["O", "8c", 0.1162, 0.3512, 0.4814], ["O", "8c", 0.1442, 0.1307, 0.5038], ["O", "8c", 0.2267, 0.0315, 0.8869], ["O", "8c", 0.2495, 0.2534, 0.7513]], "relaxed_in": "r²SCAN", "starting_structure": "a calculated one from the Materials Project"}, "values": {"electronic_permittivity": 3.66, "refractive_index": 1.91, "principal_refractive_indices": [1.901, 1.913, 1.923], "birefringence": 0.022, "reflectance_below_the_gap": 0.098, "electronic_polarisability_Å3_per_formula_unit": 42.7, "electronic_permittivity_tensor": [[3.61, 0, 0], [0, 3.7, 0], [0, 0, 3.66]], "born_charges_e": [{"site": "Ba1", "mean": 2.62, "tensor": [[2.65, -0.23, 0.04], [-0.23, 2.61, -0.07], [0.06, -0.09, 2.62]]}, {"site": "Ba2", "mean": 2.65, "tensor": [[2.66, -0.15, 0.01], [-0.18, 2.6, 0.08], [0, 0.09, 2.69]]}, {"site": "Lu1", "mean": 3.37, "tensor": [[3.32, -0.11, -0.15], [-0.11, 3.84, -0.21], [-0.03, -0.19, 2.96]]}, {"site": "Lu2", "mean": 3.81, "tensor": [[4.05, 0.04, 0.01], [-0.05, 3.43, 0], [-0.02, -0.06, 3.95]]}, {"site": "Lu3", "mean": 3.24, "tensor": [[2.95, 0.15, 0.19], [0.09, 3.4, 0.15], [0.18, 0.13, 3.37]]}, {"site": "O1", "mean": -2.28, "tensor": [[-2.74, 0.11, 0], [0.23, -1.44, 0], [0, 0, -2.66]]}, {"site": "O2", "mean": -2.56, "tensor": [[-2.97, 0.01, 0.54], [0.02, -1.87, 0], [0.55, 0.02, -2.84]]}, {"site": "O3", "mean": -2.32, "tensor": [[-2.02, 0.01, 0.43], [0.01, -2.47, -0.21], [0.31, -0.07, -2.48]]}, {"site": "O4", "mean": -2.41, "tensor": [[-2.01, 0.17, 0.01], [0.15, -3.35, -0.11], [-0.01, 0.01, -1.87]]}, {"site": "O5", "mean": -2.35, "tensor": [[-1.73, -0.11, -0.01], [-0.11, -3.4, 0.25], [0.01, 0.28, -1.93]]}, {"site": "O6", "mean": -2.3, "tensor": [[-2.63, -0.36, -0.41], [-0.38, -1.99, 0.27], [-0.34, 0.26, -2.27]]}, {"site": "O7", "mean": -2.61, "tensor": [[-2.91, -0.07, -0.45], [-0.02, -2.07, -0.03], [-0.42, 0, -2.86]]}]}, "ground_state": {"method": "r²SCAN", "program": "dft", "energy_above_hull_meV_per_atom": 64, "magnetic_order": "none"}, "notes_on_the_results": {"notes": ["The remaining notes are on the crystal's structure and ground state.", "The crystal's relaxation began in space group P1 with 46 atoms in the primitive cell, and ended within 0.03 Å of the higher symmetry of space group Iba2."]}, "run_times": {"this_property": ["HSE06 single point (46 atoms, 8 k-points): 81 s on 16 vCPUs (AMD EPYC).", "HSE06 DFPT permittivity and Born charges with their ground state (46 atoms, 8 k-points): 36 min on 32 vCPUs (Intel Xeon).", "Together these used 20 vCPU-hours."]}}